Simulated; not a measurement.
{"formula": "Tl6MnNbS8", "space_group": "P-43m", "property": "Bader charges", "method": {"name": "r²SCAN+rVV10, with Bader's analysis of the density", "program": "our DFT code", "known_error": "In our tests on over 100 crystals, our DFT code's and VASP's mean charges of an element differed by 0.01 e in the median, and by about 0.3 e at most, in perchlorates, where our DFT code's match a calculation with all the electrons."}, "notes": ["Sites are numbered by element in the order of the structure's list, and are given only where an element's atoms differ by 0.05 e or more.", "A Bader charge is not an oxidation state: in a salt it's usually smaller, and in an alloy it also counts how the atoms share the space.", "Our own script averages the atoms' charges, and gives any maximum of the density on a bond between two like atoms of a non-metal or metalloid to those atoms.", "The values leave out spin–orbit coupling.", "The remaining notes are on the crystal's structure and ground state.", "The ground state's two gaps alone don't show whether spin–orbit coupling has inverted the bands.", "r²SCAN+rVV10 can choose the wrong magnetic order, or give one to a crystal that really has none."], "caution": "The crystal's structure or ground state is in some doubt; see the notes after the results.", "values": {"mean_charges_e": {"Tl": 0.61, "Mn": 1.18, "Nb": 1.89, "S": -0.84}, "charges_of_unlike_sites_e": {"S1": -0.77, "S2": -0.92}, "mean_basin_volumes_Å3": {"Tl": 28.8, "Mn": 10.4, "Nb": 14.3, "S": 29.3}}, "structure": {"cell": {"a": 7.557}, "sites": [["Tl", "3c", 0, 0.5, 0.5], ["Tl", "3d", 0.5, 0, 0], ["Mn", "1a", 0, 0, 0], ["Nb", "1b", 0.5, 0.5, 0.5], ["S", "4e", 0.1613, 0.1613, 0.1613], ["S", "4e", 0.6743, 0.6743, 0.6743]], "relaxed_in": "r²SCAN+rVV10", "starting_structure": "a calculated one, made by putting other elements into a structure from the Materials Project or the Crystallography Open Database and relaxing it with the learned potential PET-OMat"}, "ground_state": {"method": "r²SCAN+rVV10", "program": "our DFT code", "energy_above_hull_meV_per_atom": 46, "magnetic_order": "ferromagnetic"}, "notes_on_the_results": {"notes": ["The remaining notes are on the crystal's structure and ground state.", "The gap depends on the magnetic order: on the k-points of the final runs in r²SCAN+rVV10, an order with opposed spins at +7.7 meV per Mn has a gap about 0.9 eV wider than the given order's.", "Calculated moments can open a gap as narrow as this crystal's in one that is really a metal, as r²SCAN's do in TaSe₂, though a real gap may also be wider."]}, "run_times": {"this_property": ["Our DFT code, r²SCAN+rVV10 single point with Bader charges (16 atoms, 128 k-points, spin-polarised): 41 s on 16 vCPUs (Intel Xeon)."]}}